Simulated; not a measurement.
{"formula": "BaSn2O3", "space_group": "C2/c", "property": "point defect", "of": {"defect": "Sn vacancy"}, "method": {"name": "r²SCAN supercell at one k-point, searched from several starting structures in PBEsol, corrected for its size, and set against HSE06's band edges", "program": "VASP 6.6.1, with our DFT code for the band edges and the permittivity, and pydefect 0.10.1 for the correction"}, "notes": ["Only the nearest neighbours are listed, so longer bonds may be left out.", "The remaining notes are on the crystal's structure and ground state.", "The gap in r²SCAN is typically 20 to 30% too narrow, by our tests."], "caution": "Some of these results are doubtful; see the notes after them.", "values": {"stable_charges": null, "transition_levels": null, "formation_energy_with_fermi_level_at_valence_band_top_eV": null, "formation_energy_with_fermi_level_in_mid_gap_eV": null}, "structure": {"cell": {"a": 5.69, "b": 10.822, "c": 8.15, "beta": 90.79}, "sites": [["Ba", "4e", 0, 0.0126, 0.25], ["Sn", "8f", 0.0063, 0.3238, 0.5065], ["O", "4e", 0, 0.6283, 0.25], ["O", "8f", 0.1341, 0.1419, 0.5191]], "relaxed_in": "r²SCAN", "starting_structure": "a calculated one from the Open Quantum Materials Database"}, "ground_state": {"method": "r²SCAN", "program": "our DFT code", "energy_above_hull_meV_per_atom": 83, "magnetic_order": "none"}, "notes_on_the_results": {"notes": ["Charges from +2 to −2 were calculated, in a supercell of 48 atoms whose images lie 10.2 Å apart. There, at one mean-value k-point, away from Γ, VASP relaxed 31 defect structures with PBEsol, and then, with r²SCAN, the best at each charge that the defect held. A relaxation stops, often at its first step in the second functional, once it is predicted to gain under 4 meV more in the first or 8 meV in the second, and that gain is counted. One that runs out of steps may have up to 50 meV left. The size correction (after Kumagai and Oba) uses a static permittivity of 11 to 32 by axis. Of two sites it is on the one that is lowest at a charge of −2, by 0.01 eV in PBEsol. Its other charges were started only there, and on another site its levels may differ.", "The band edges are HSE06's, by our DFT code, 1.7 eV apart. Aligned by the mean electrostatic potential, HSE06's valence-band top lies 0.21 eV below r²SCAN's, and its conduction-band bottom 0.16 eV above r²SCAN's, whose gap is 1.36 eV with the supercell's settings. These values leave out spin–orbit coupling, which hardly changes the ground state's gap. Unless it is said below, a deep level stays put while those edges move, so its depth changes by that edge's shift.", "The defect's levels aren't settled, since at a charge of 0 the whole cell rearranged. Started from the same rearrangement, the perfect supercell gains nothing that matters in PBEsol, so the rearrangement is the defect's own, and reaches too far for this cell.", "The study goes on without counting those runs of the defect, so none of the numbers below is settled. As the Fermi level rises through the gap, the defect's charge goes from 0 to −2. (0/−2) lies 0.64 eV above the valence-band top and 1.09 eV below the conduction-band bottom. It takes more than one electron at once (negative U), and there the charge −1 lies 0.48 eV higher by a hydrogen-like estimate.", "At a charge of −2, one O atom nearby moves 1.3 Å away from the site, and then has 2 Sn at 2.03 to 2.54 Å and 2 Ba at 2.74 to 2.78 Å. At a charge of 0, one O atom nearby moves 1.9 Å away from the site, and then has 2 Sn at 2.11 to 2.14 Å and 2 Ba at 2.73 Å, while one other O atom moves 1.4 Å away from the site.", "Formation energy, not settled: 2.24 eV with the Fermi level in mid-gap (2.69 eV at the valence-band top and 0.51 eV at the conduction-band bottom), under the conditions of growth that favour the defect most, with a chemical potential, counted from the element at 0 K, of 0.00 eV for Sn, in equilibrium with elemental Sn. These energies put the crystal 83 meV per atom above its competing phases of other formulas, so it is taken as level with them, which narrows the chemical potentials' range or fixes them.", "At a charge of +2 and 0 at least one starting structure didn't settle, or rearranged the whole cell, and is left out. At a charge of 0 or above, the vacancy's holes can bond the anions around it in many ways. So further starting structures brought those anions together, or moved one towards the empty site. The most promising new structures, if any, were also relaxed in r²SCAN, and count where it finds them clearly lower. A still lower one isn't ruled out.", "These further numbers aren't settled. Another state at a charge of 0 isn't counted, since the whole cell rearranged. If it is counted, then by r²SCAN's own states, at +2, +1, 0 and −2, the uncounted state at a charge of 0 misses being stable by 0.11 eV.", "The remaining notes are on the crystal's structure and ground state.", "The crystal's relaxation began in space group P-1 with 12 atoms in the primitive cell, and ended within 0.03 Å of the higher symmetry of space group C2/c."], "on_the_method": {"known_error": "This sort of defect wasn't checked systematically, but donors' levels deeper than 0.1 eV were 0.4 eV from measured ones on average, and anion vacancies' 0.6 eV; formation energies were 0.5 eV off for Schottky and Frenkel pairs, nearly all in halides, and a like calculation of neutral oxygen vacancies was 0.8 eV off."}}, "run_times": {"this_property": ["Our DFT code, r²SCAN single point (12 atoms, 48 k-points): 12 s on 4 vCPUs (AMD EPYC).", "Our DFT code, r²SCAN single point (12 atoms, 168 k-points): 12 s on 16 vCPUs (AMD EPYC).", "Our DFT code, HSE06 single point with band energies (12 atoms, 75 k-points, bands at 6 k-points): 6.8 min on 16 vCPUs (AMD EPYC).", "Our DFT code, r²SCAN single point with band energies (12 atoms, 80 k-points, bands at 4 k-points): 19 s on 4 vCPUs (AMD EPYC).", "Our DFT code, r²SCAN DFPT Γ-point phonons, permittivity and Born charges with their ground state (12 atoms, 75 k-points, further k-points of its own for the field's response): 69 s on 16 vCPUs (AMD EPYC).", "Our DFT code, r²SCAN DFPT Γ-point phonons with their ground state (12 atoms, 252 k-points): 1.8 min on 16 vCPUs (AMD EPYC).", "pydefect, finite-size charge corrections, 28 runs: 2 to 4 s each on 4 vCPUs (AMD EPYC), summing to 64 s.", "Its runs, timed or not, include those on the perfect crystal, and any on an element, but not those behind its hull of competing phases."]}}